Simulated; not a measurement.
{"formula": "BaAgF5", "space_group": "P-1", "property": "lattice thermal conductivity", "of": {"temperature_K": 600}, "method": {"name": "the phonons' Boltzmann equation with three-phonon, four-phonon and isotope scattering, and wave-like tunnelling between branches, on forces from r²SCAN", "program": "The DFT code, phono3py 4.13 and FourPhonon 1.3, with our own scripts for the force constants", "known_error": "In our tests near 300 K, some in PBEsol, crystals that were too anharmonic for this method or had imaginary modes came out at 0.3 to 4 times the measured value."}, "notes": ["The crystal is taken as perfectly ordered, and any mixing of its elements on one kind of site, as in a solid solution, would usually lower the conductivity, and greatly if their masses differ widely.", "An element's sites are numbered in the order in which the structure lists them.", "Wavevectors q are in the reciprocal axes of the conventional cell.", "The remaining notes are on the crystal's structure and ground state.", "In our tests on oxides and fluorides of Cu or Ag that is beyond divalent, the gap in r²SCAN was typically 45 to 65% narrower than HSE06's, which may itself be too wide."], "caution": "Some of these results are doubtful; see the notes after them.", "structure": {"cell": {"a": 4.646, "b": 6.231, "c": 7.628, "alpha": 89.76, "beta": 104.97, "gamma": 91.71}, "sites": [["Ag", "2i", -0.0047, 0.295, 0.1582], ["Ba", "2i", 0.3233, 0.2053, 0.6689], ["F", "2i", 0.2034, 0.9856, 0.3686], ["F", "2i", 0.2179, 0.4937, 0.3455], ["F", "2i", 0.2525, 0.8906, 0.0208], ["F", "2i", 0.2475, 0.3624, -0.0024], ["F", "2i", 0.2719, 0.7484, 0.6883]], "relaxed_in": "r²SCAN", "starting_structure": "a guess, made by putting other elements into another crystal's structure, and relaxing or resizing it with learned potentials"}, "values": {"conductivity_W_per_m_K": null}, "ground_state": {"method": "r²SCAN", "program": "dft", "energy_above_hull_meV_per_atom": 7, "magnetic_order": "none"}, "notes_on_the_results": {"notes": ["The conductivity isn't settled, since at 600 K the calculated widths of its phonons are on average 30.3% of their frequencies, counting none as over 100%, and we trust this perturbation theory only up to 8%. Without four-phonon scattering, whose calculated rates are unsure once they are so high, the mean width would be 13.7%. The fitted force constants give no imaginary phonon.", "The solution itself came to 0.60 W/(m K), as a mean over directions. That and the figures below may be far off, and count as no values. In our tests, crystals that were too anharmonic mostly came out at 0.4 to 0.9 times their measured conductivities, but CuI at 4 times. The force constants were fitted to the forces in 142 randomly displaced supercells, with Born charges found by perturbation theory with r²SCAN.", "By direction, the solution came to 0.66 W/(m K) along a, 0.46 along b and 0.71 along c, and its principal values are 0.31, 0.73 and 0.78. The lowest lies 35° from b.", "The heat capacity is 2.62 MJ/(m³ K). In displacements as large as classical thermal motion's, the cubic forces are 28% of the harmonic ones. The strongest bonds set that figure, which says little of a loosely held atom. Over all the modes, most of which carry little heat, the phonons' widths are on average 30.3% of their frequencies, and would be 13.7% without four-phonon scattering. Four-phonon collisions make 47% of the scattering of those that carry the heat.", "Half of the heat is carried by phonons below 44 cm⁻¹, and nine tenths below 278, in a spectrum that reaches 611 and whose widest gap runs from 318 to 442. Half is carried by free paths of over 0.44 nm, in modes that hold 1.9% of the heat capacity. Half is carried by phonons that are faster than 1.7 km/s, and half by those that live longer than 0.27 ps. These medians follow whichever modes still carry the heat, so more scattering can raise them. Those figures are of the mean over directions. In the worst one, half of the heat is carried by modes that hold 1.3% of the heat capacity, and the carriers' velocities have a median component that way of 0.81 km/s, and their lifetimes a median of 0.26 ps. In the best, those are 0.65%, 1.5 km/s and 0.35 ps.", "By frequency, in steps of 50 cm⁻¹ from zero, the shares of the heat are 54, 20, 4, 2, 7, 7 and 2%, with 4% above 350. By branch, counted from the lowest at each wavevector, the first 6 carry 20, 23, 9, 5, 5 and 3%, and the other 36 together 35%.", "These are the 8 modes with the largest shares of the heat on this mesh of 539 wavevectors, each with its number of equivalent wavevectors, its frequency, speed and lifetime, and their joint share: branch 1 at q = (0, 1/7, 0), ×2, 11 cm⁻¹, 3.0 km/s, 3.2 ps, 4.1%; branch 2 at q = (0, 0, 1/7), ×2, 12 cm⁻¹, 1.8 km/s, 8.2 ps, 2.8%; branch 2 at q = (1/11, 0, −1/7), ×2, 20 cm⁻¹, 2.6 km/s, 3.1 ps, 2.3%; branch 2 at q = (0, 1/7, 0), ×2, 16 cm⁻¹, 2.4 km/s, 2.8 ps, 2.2%; branch 1 at q = (1/11, 1/7, −1/7), ×2, 11 cm⁻¹, 3.2 km/s, 2.1 ps, 2.1%; branch 2 at q = (1/11, 1/7, 0), ×2, 17 cm⁻¹, 1.9 km/s, 4.3 ps, 1.7%; branch 3 at q = (1/11, 0, 0), ×2, 23 cm⁻¹, 3.3 km/s, 1.3 ps, 1.7%; branch 2 at q = (1/11, 0, 0), ×2, 14 cm⁻¹, 2.2 km/s, 2.6 ps, 1.4%. The modes nearest Γ also stand for the longer waves that the mesh misses, so their shares, and those of the lowest frequencies, depend on the mesh. The four-phonon rates are sampled at random, so the lifetime and share of a mode that is scattered mostly that way can be far off.", "It would be 30% higher without four-phonon scattering, the same with one isotope of each element, and the same by relaxation times, which treat every collision as resisting the flow. Tunnelling between modes gives 82% of it, or 0.50 W/(m K), which is left out of the shares of the heat above. Our own correction for the longest sound waves, which phono3py's mesh samples poorly, gives 2% of the conductivity. In grains of 100 nm, whose walls scatter every phonon, it is 0.60 W/(m K), or 100% as much. That includes 0.50 W/(m K) of tunnelling, which was calculated again with the walls' scattering added to the modes' widths. Of the heat in those grains, tunnelling aside, half is carried below 45 cm⁻¹ and nine tenths below 279, and the lowest three branches carry 51%. With tunnelling, the conductivity within such a grain is 0.66 W/(m K) along a, 0.46 along b and 0.71 along c. Tunnelling isn't calculated again for the mean values without four-phonon scattering and with one isotope of each element, but is held at 0.50 W/(m K).", "By the fitted force constants, the lowest optical mode at Γ is 28 cm⁻¹, with 66% of its kinetic energy on F (31% on F3 and 19% on F4), 23% on Ba and 11% on Ag; and the lowest mode of the waves that double the cell, at q = (1/2, 1/2, 0), is 20 cm⁻¹, with 47% of its kinetic energy on Ba, 42% on F (18% on F5 and 11% on F2) and 11% on Ag. Under 40 cm⁻¹ the fit can be off by tens of cm⁻¹, and can hide a weak instability. A mode can be low because its atoms are heavy, so these shares needn't show which atom is held most loosely.", "At 600 K its phonons are strongly damped. Heat then also shifts their frequencies, which is left out, and can change the value by a third or more.", "Its harmonic spectrum, by frozen waves, leaves it unsettled whether any mode is imaginary. The lowest came out at 12i cm⁻¹ at q = (−1/3, 1/2, 1/6)."]}, "run_times": {"this_property": ["Drawing of randomly displaced supercells: 2 s on 4 vCPUs (AMD EPYC).", "r²SCAN single point, 140 runs: from 8 s (56 atoms, 2×2×2 k-mesh) to 29 s (70 atoms, 18 k-points) on 16 vCPUs, summing to 30 min.", "r²SCAN single point, 6 runs (42 atoms, 2×2×2 k-mesh): 13 to 18 s each on 4 vCPUs (AMD EPYC), summing to 90 s.", "r²SCAN DFPT permittivity and Born charges with their ground state (14 atoms, 112 k-points, further k-points of its own for the field's response): 31 s on 16 vCPUs (AMD EPYC).", "phono3py and FourPhonon, phonon Boltzmann transport with three-phonon scattering and randomly sampled four-phonon processes, after a fit of force constants to given forces (14 atoms, 539 three-phonon q-points): 12 min on 16 vCPUs (AMD EPYC).", "Together these used 11 vCPU-hours."]}}